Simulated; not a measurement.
{"property": "hyperfine couplings of a paramagnetic defect, as ESR and ENDOR would see them", "host": "4H-SiC", "formula": "SiC", "defect": "F on a site of C next to a vacancy of C", "symbol": "F_C–v_C", "charge": 0, "spin_S": "1/2", "lies_on": "the quasi-cubic site of C and the quasi-cubic site of C", "method": "Every coupling is calculated by DFT, and not measured, in the plane-wave PAW program VASP 6.6.1 (a patched build), with the tensors as in Szász, Hornos, Marsman and Gali (Phys. Rev. B 88, 075202). Each is under its method's name: the screened hybrid HSE06; DD-PBE0, an unscreened hybrid with a share of 1/ε∞ = 0.151 of exact exchange (with ε∞ from r²SCAN in our DFT code); the meta-GGA r²SCAN; or the GGA PBEsol. With less exact exchange a trapped carrier tends to spread further. The cell has 160 sites, on r²SCAN's lattice from our DFT code, with the Γ point alone, a cutoff of 400 eV and the PAW files C, F and Si_GW. The starting structure and the spin came from an earlier search over sites, shapes and spins, in r²SCAN and HSE06 in our DFT code. HSE06 relaxed it at that spin, aiming at forces under 0.05 eV/Å. Each method was then made self-consistent at that one structure and spin, from HSE06's orbitals. To show the one k-point's error, which is probably smaller in the hybrids, PBEsol was also run on a 2×2×2 Monkhorst–Pack mesh. The contact term includes VASP's perturbative term for the core's polarisation at C and F, which VASP finds with a GGA's potential in every method. It leaves out the frozen core's polarisation at Si. The calculation is scalar-relativistic, with no spin–orbit coupling, and so has no g shift and no orbital term. It has no vibrations either. Nuclear spins, moments and abundances are from EasySpin's table, after Stone (IAEA INDC(NDS)-0658 and 0650).", "lab_check": "For nuclei other than transition-metal guests' own, the method passed its check against 73 measured couplings of 45 centres: HSE06's median error in a coupling's size was 7%, with 65 within 30%. DD-PBE0's was 7%, r²SCAN's 10% and PBEsol's 19%. HSE06's median error in 16 measured quadrupole couplings' sizes was 8%, and 58 of 71 centres had the point group of their source's model. Signs weren't checked, and many of the measured values were read from abstracts or from others' tables. Another 8 measured centres have no finished calculation.", "known_error": "In tests in HSE06 on a few centres, the largest coupling of the atom with the most spin changed by up to 7% in a cell twice as large (5 centres, in SiC, AlN, Si₃N₄ and HfO₂), by up to 3% with a higher cutoff and finer grids (9 centres), and by under 1% when relaxed further (10). In the first two of those tests, weaker couplings changed by up to 11% and 6%. All of those were at the Γ point. For five more centres in smaller cells of InGaZnO₄, In₂O₃ and ZnO, three of them at a mean-value point, the higher cutoff and finer grids changed none by over 4%. In narrower gaps the spin reaches further, and the errors are larger: for Se⁺ in Si, in PBEsol, 512 sites on a mesh changed the nearest Si's coupling by about 20%, and a weaker one by over a factor of two. Each PAW file was tested on a few small radicals or free ions, against all-electron X2C in PySCF in the same functional, with the coupling's operator by our own code. Each isotope below has VASP's error in a for the worst test with s-like spin, and for the worst with pure p or d spin, whose a comes from polarisation alone, where there was such a test. Those errors are percentages of the all-electron HSE06 value, and a positive one lies on the side away from zero. With p or d spin, much of r²SCAN's and PBEsol's difference from HSE06 in a is this error in the core's treatment, so b and the atoms' spins compare the functionals more fairly. The field gradients weren't tested in that way. Quadrupole couplings of B, Zn, Ga, Ge and In may be somewhat off. Searching 61 defects again, with three times the random moves, found a lower state at 7 of their 183 stable charges (4%).", "definitions": "Couplings are for H = S·A·I, with the state's whole spin S, and include the sign of the isotope's magnetic moment. The isotropic part a is the contact term. The axial part b is half of the dipolar principal value of largest size, so an axial tensor has a + 2b along its axis and a − b across it. At g = 2, 28.0 MHz splits a line by 1 mT. Vzz is the electric field gradient's principal value of largest size, and η is |Vxx − Vyy|/|Vzz|. In the methods other than HSE06, b and Vzz are from the principal values whose axes lie nearest to HSE06's. An atom's spin is the net spin, in electrons, of all the space that is nearer to it than to any other atom, so a vacancy's is shared among its neighbours. The parts by angular momentum are those within its PAW sphere, which misses much of a diffuse orbital and can take in some of a neighbour's. Places are in Å from the defect's middle. They and the axes are in the Cartesian frame of the primitive cell below. A small v is a vacancy.", "structure_in_HSE06": {"in_words": "One F lies 0.55 Å from a 4-fold site of C, with 2 Si at 1.80 to 1.86 Å. A 4-fold site of C is empty, 3.44 Å from the F. Of the host's other atoms, these have drawn together: Si–Si from 3.08 to 2.43 Å, Si–Si from 3.08 to 2.31 Å and Si–Si from 3.08 to 2.43 Å.", "atoms_as_element_x_y_z_spin": ["F 0.72 1.55 -0.15 0.10", "Si -0.88 -0.63 0.59 0.01", "Si 0.80 3.08 0.80 0.03", "Si -0.78 -1.41 -1.71 0.01", "Si 0.81 1.16 -1.97 0.03", "Si 0.83 -2.34 0.89 0.03", "Si -2.35 -2.38 0.86 0.01", "Si 2.56 0.07 0.87 0.44"]}, "spin_on_all_atoms_by_element": {"HSE06": {"C": 0.2, "F": 0.1, "Si": 0.7}, "DD-PBE0": {"C": 0.2, "F": 0.1, "Si": 0.7}, "r²SCAN": {"C": 0.19, "F": 0.1, "Si": 0.71}, "PBEsol": {"C": 0.23, "F": 0.09, "Si": 0.68}, "PBEsol on the mesh": {"C": 0.24, "F": 0.09, "Si": 0.67}}, "isotopes": {"¹⁹F": {"I": "1/2", "γ/2π_MHz/T": 40.078, "natural_abundance_percent": 100.0, "tests_on_radicals": {"with s-like spin": {"all_electron_a_in_HSE06_MHz": 999, "VASP's_error_percent": {"HSE06": -1, "r²SCAN": 7, "PBEsol": 0}}, "with pure p spin": {"all_electron_a_in_HSE06_MHz": 153, "VASP's_error_percent": {"HSE06": 32, "r²SCAN": 205, "PBEsol": 59}}, "VASP's_error_in_b_in_HSE06_percent": 1}}, "²⁹Si": {"I": "1/2", "γ/2π_MHz/T": -8.465, "natural_abundance_percent": 4.6832, "tests_on_radicals": {"with s-like spin": {"all_electron_a_in_HSE06_MHz": -416, "VASP's_error_percent": {"HSE06": 1, "r²SCAN": -5, "PBEsol": 2}}, "with pure p spin": {"all_electron_a_in_HSE06_MHz": -145, "VASP's_error_percent": {"HSE06": 3, "r²SCAN": -15, "PBEsol": 8}}, "VASP's_error_in_b_in_HSE06_percent": -1}}, "¹³C": {"I": "1/2", "γ/2π_MHz/T": 10.708, "natural_abundance_percent": 1.07, "tests_on_radicals": {"with s-like spin": {"all_electron_a_in_HSE06_MHz": 288, "VASP's_error_percent": {"HSE06": 1, "r²SCAN": 9, "PBEsol": 5}}, "with pure p spin": {"all_electron_a_in_HSE06_MHz": 83.2, "VASP's_error_percent": {"HSE06": 5, "r²SCAN": 40, "PBEsol": 19}}, "VASP's_error_in_b_in_HSE06_percent": 3}}}, "about_the_shells": "No symmetry was imposed on the runs. The approximate point group has those of the crystal's operations that keep the nearby atoms within 0.07 Å (0.2 Å in a flexible network, if its bonds match), and the main spins and their couplings within 15%, in HSE06 or on a mesh if one was run. Spins and tensors are averaged over it, since the supercell and its k-point often have less symmetry than the defect. Where they split like nuclei by more than that, the group found is too low. A shell is the nuclei of one element that lie about as far from the defect's middle and whose principal values match within about 5% of the largest, by symmetry or by chance. Its values are their mean, and its place, neighbours and axis are those of one of them. Only the defect's own atoms, those with the most spin and the most strongly coupled are given, and none that lies nearly as close to the defect's image in the next cell. The values are for one frozen structure, whose spin can be gathered on fewer atoms than ESR finds. A real centre that hops or tunnels between like distortions shows their average, and one on another of the host's sites may differ.", "approximate_point_group": "C1", "shells": [{"nucleus": "¹⁹F", "count": 1, "role": "the defect's own", "place_Å": "0.72 1.55 -0.15", "from_the_nearest_atom_with_the_most_spin_Å": 2.57, "neighbours": "2 Si at 1.80 to 1.86 Å", "spin_on_each_atom": {"HSE06": 0.101, "DD-PBE0": 0.099, "r²SCAN": 0.098, "PBEsol": 0.091, "PBEsol on the mesh": 0.092}, "spin_in_its_sphere_in_HSE06": {"s": 0.012, "p": 0.017}, "isotropic_a_MHz": {"HSE06": 1259, "DD-PBE0": 1257, "r²SCAN": 1228, "PBEsol": 1243, "PBEsol on the mesh": 1180}, "core's_part_of_a_in_HSE06_MHz": -6.47, "axial_b_MHz": {"HSE06": 49.0, "DD-PBE0": 46.7, "r²SCAN": 50.9, "PBEsol": 40.1, "PBEsol on the mesh": 48.4}, "principal_values_in_HSE06_MHz": [1357, 1214, 1206], "axis_of_b_in_HSE06": "0.73 -0.56 0.39"}, {"nucleus": "²⁹Si", "count": 1, "role": "the one with the most spin in HSE06", "place_Å": "2.56 0.07 0.87", "neighbours": "3 C at 1.83 to 1.86 Å", "spin_on_each_atom": {"HSE06": 0.435, "DD-PBE0": 0.417, "r²SCAN": 0.443, "PBEsol": 0.363, "PBEsol on the mesh": 0.349}, "spin_in_its_sphere_in_HSE06": {"s": 0.037, "p": 0.185}, "isotropic_a_MHz": {"HSE06": -312, "DD-PBE0": -288, "r²SCAN": -367, "PBEsol": -241, "PBEsol on the mesh": -219}, "axial_b_MHz": {"HSE06": -61.1, "DD-PBE0": -59.0, "r²SCAN": -61.8, "PBEsol": -52.0, "PBEsol on the mesh": -50.1}, "principal_values_in_HSE06_MHz": [-434, -251, -250], "axis_of_b_in_HSE06": "0.83 -0.44 0.33"}, {"nucleus": "²⁹Si", "count": 1, "place_Å": "0.79 1.03 3.23", "from_the_nearest_atom_with_the_most_spin_Å": 3.11, "neighbours": "4 C at 1.88 to 1.92 Å", "spin_on_each_atom": {"HSE06": 0.014, "DD-PBE0": 0.014, "r²SCAN": 0.014, "PBEsol": 0.015, "PBEsol on the mesh": 0.015}, "spin_in_its_sphere_in_HSE06": {"s": 0.006, "p": 0.004}, "isotropic_a_MHz": {"HSE06": -59.3, "DD-PBE0": -59.7, "r²SCAN": -59.8, "PBEsol": -59.6, "PBEsol on the mesh": -54.2}, "axial_b_MHz": {"HSE06": -1.58, "DD-PBE0": -1.57, "r²SCAN": -1.56, "PBEsol": -1.53, "PBEsol on the mesh": -1.6}, "principal_values_in_HSE06_MHz": [-62.5, -57.9, -57.6], "axis_of_b_in_HSE06": "0.92 -0.14 -0.37"}, {"nucleus": "²⁹Si", "count": 1, "place_Å": "0.83 -2.34 0.89", "from_the_nearest_atom_with_the_most_spin_Å": 2.96, "neighbours": "3 C at 1.88 to 1.96 Å and 1 Si at 2.43 Å", "spin_on_each_atom": {"HSE06": 0.033, "DD-PBE0": 0.034, "r²SCAN": 0.035, "PBEsol": 0.036, "PBEsol on the mesh": 0.028}, "spin_in_its_sphere_in_HSE06": {"s": 0.006, "p": 0.009, "d": 0.001}, "isotropic_a_MHz": {"HSE06": -55.7, "DD-PBE0": -55.4, "r²SCAN": -63.3, "PBEsol": -55.1, "PBEsol on the mesh": -45.3}, "axial_b_MHz": {"HSE06": -3.12, "DD-PBE0": -3.19, "r²SCAN": -3.59, "PBEsol": -3.31, "PBEsol on the mesh": -2.11}, "principal_values_in_HSE06_MHz": [-62.0, -52.9, -52.3], "axis_of_b_in_HSE06": "0.50 -0.54 0.67"}, {"nucleus": "²⁹Si", "count": 1, "place_Å": "5.46 0.21 0.79", "from_the_nearest_atom_with_the_most_spin_Å": 2.9, "neighbours": "4 C at 1.87 to 1.89 Å", "spin_on_each_atom": {"HSE06": 0.025, "DD-PBE0": 0.025, "r²SCAN": 0.024, "PBEsol": 0.025, "PBEsol on the mesh": 0.024}, "spin_in_its_sphere_in_HSE06": {"s": 0.004, "p": 0.003, "d": 0.006}, "isotropic_a_MHz": {"HSE06": -32.9, "DD-PBE0": -32.5, "r²SCAN": -34.3, "PBEsol": -31.7, "PBEsol on the mesh": -26.6}, "axial_b_MHz": {"HSE06": -1.84, "DD-PBE0": -1.76, "r²SCAN": -1.97, "PBEsol": -1.53, "PBEsol on the mesh": -1.51}, "principal_values_in_HSE06_MHz": [-36.6, -31.6, -30.5], "axis_of_b_in_HSE06": "-0.43 0.80 -0.41"}, {"nucleus": "²⁹Si", "count": 1, "place_Å": "3.93 -2.47 0.79", "from_the_nearest_atom_with_the_most_spin_Å": 2.9, "neighbours": "4 C at 1.85 to 1.90 Å", "spin_on_each_atom": {"HSE06": 0.027, "DD-PBE0": 0.027, "r²SCAN": 0.026, "PBEsol": 0.027, "PBEsol on the mesh": 0.024}, "spin_in_its_sphere_in_HSE06": {"s": 0.003, "p": 0.004, "d": 0.006}, "isotropic_a_MHz": {"HSE06": -28.5, "DD-PBE0": -27.2, "r²SCAN": -29.5, "PBEsol": -23.5, "PBEsol on the mesh": -23.8}, "axial_b_MHz": {"HSE06": -1.99, "DD-PBE0": -1.89, "r²SCAN": -2.11, "PBEsol": -1.59, "PBEsol on the mesh": -1.42}, "principal_values_in_HSE06_MHz": [-32.4, -27.0, -25.9], "axis_of_b_in_HSE06": "0.90 0.10 0.43"}, {"nucleus": "¹³C", "count": 1, "place_Å": "3.90 -4.23 0.15", "from_the_nearest_atom_with_the_most_spin_Å": 4.57, "neighbours": "4 Si at 1.86 to 1.89 Å", "spin_on_each_atom": {"HSE06": 0.012, "DD-PBE0": 0.012, "r²SCAN": 0.012, "PBEsol": 0.012, "PBEsol on the mesh": 0.016}, "spin_in_its_sphere_in_HSE06": {"s": 0.003, "p": 0.004}, "isotropic_a_MHz": {"PBEsol": 28.4, "PBEsol on the mesh": 19.8}, "core's_part_of_a_in_HSE06_MHz": -0.05, "axial_b_MHz": {"HSE06": 0.8, "DD-PBE0": 0.78, "r²SCAN": 0.81, "PBEsol": 0.71, "PBEsol on the mesh": 1.31}, "principal_values_in_HSE06_MHz": [26.3, 23.9, 23.8], "axis_of_b_in_HSE06": "-0.04 0.92 0.38"}, {"nucleus": "¹³C", "count": 1, "place_Å": "3.92 1.11 0.15", "from_the_nearest_atom_with_the_most_spin_Å": 1.86, "neighbours": "4 Si at 1.86 to 1.89 Å", "spin_on_each_atom": {"HSE06": 0.034, "DD-PBE0": 0.034, "r²SCAN": 0.031, "PBEsol": 0.034, "PBEsol on the mesh": 0.033}, "spin_in_its_sphere_in_HSE06": {"s": 0.001, "p": 0.009}, "isotropic_a_MHz": {"HSE06": 4.04, "DD-PBE0": 3.22, "r²SCAN": 7.05, "PBEsol": 1.34, "PBEsol on the mesh": 1.11}, "core's_part_of_a_in_HSE06_MHz": -1.98, "axial_b_MHz": {"HSE06": 3.19, "DD-PBE0": 3.19, "r²SCAN": 3.21, "PBEsol": 3.09, "PBEsol on the mesh": 2.93}, "principal_values_in_HSE06_MHz": [10.4, 0.89, 0.82], "axis_of_b_in_HSE06": "0.99 -0.07 0.10"}], "agreement_between_methods": {"about": "Each is against HSE06. The overlap is 1 − Σ|s − s′|/Σ(|s| + |s′|) over all atoms, and is 1 where their spins are the same. The counts and the mean are over the shells above that have a principal value of 5 MHz or more in HSE06, and the mean is of the changes' sizes, in the principal value whose axis lies nearest to that of HSE06's largest.", "DD-PBE0": {"overlap_of_the_atoms'_spins": 0.98, "shells_with_the_same_sign_of_a": "8 of 8", "same_strongest_shell": true, "mean_change_in_the_largest_principal_value_percent": 3}, "r²SCAN": {"overlap_of_the_atoms'_spins": 0.98, "shells_with_the_same_sign_of_a": "8 of 8", "same_strongest_shell": true, "mean_change_in_the_largest_principal_value_percent": 9}, "PBEsol": {"overlap_of_the_atoms'_spins": 0.92, "shells_with_the_same_sign_of_a": "8 of 8", "same_strongest_shell": true, "mean_change_in_the_largest_principal_value_percent": 11}}, "host_crystal": {"space_group": "P6_3mc", "primitive_cell_Å": ["3.0779 0.0000 0.0000", "-1.5390 2.6655 0.0000", "0.0000 0.0000 10.0772"], "supercell_matrix": [[0, 4, 0], [2, -1, -1], [-5, -2, 0]], "nearest_image_Å": 12.3}, "run_times": ["a rough start in PBEsol or PBEsol+U, an HSE06 relaxation, and the couplings in HSE06 and then in the three other methods, and in PBEsol on a mesh, in VASP (159 atoms): 2,940 s on 16 vCPUs (AMD EPYC)."]}